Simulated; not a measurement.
{"material": "amorphous SiO₂/largely crystalline HfO₂ with an oxide layer of 75% Gd and 25% B", "family": "dipole layers between amorphous silica and largely crystalline hafnia", "design": {"dopant": "B", "codopant": "Gd", "share": 75}, "added_cations_1e14_per_cm2": {"B": 1.81, "Gd": 5.44}, "method": "Learned potentials made this structure. NEP89 quenched the two films, and PET-MAD relaxed them, and then, with every mass set to 25 u, melted the middle of the stack at 5000 K, held it at 3200 K for 4.5 ps, cooled it to 1400 K in 9 ps and then to 100 K, and relaxed it. r²SCAN in VASP at 420 eV (PAW, Γ point, dipole correction) then relaxed it for up to 12 steps, towards 0.12 eV/Å. Atoms tagged 0 stayed where the potentials put them, and those tagged 2 moved as one body. A threshold shift is the vacuum step of a blank, which is the same stack with a layer of HfO₂, less this stack's. The learned potential is poor for open 4f shells, so it melted Y in place of Gd, and only the DFT relaxation tells the two apart. There Gd is trivalent, with its 4f electrons held in the core, so their levels are left out of the gap. Our DFT code has no PAW file of Eu, Gd or Yb with 4f in the core, so VASP calculated these cells. The undoped ones are our DFT code's.", "check_against_measurements": "This method missed its check: for six elements, differences between mean shifts were 0.32 V off, where 0.25 was allowed and predicting no change gives 0.44. That supports a large change's direction, and not its size. The other quantities are unchecked. No measured shift was compared for B. Measured with Gd alone, in other stacks: about −0.35 V from a cap of unknown dose, though +0.11 V without the gate's silicon overlayer (Caraveo-Frescas et al., Applied Physics Letters, 2012).", "limits": "There is no silicon channel, gate metal or fixed charge, and the layer was put at the interface by hand. The potentials have no explicit long-range electrostatics. PET-MAD's energies favour large dipoles more than r²SCAN's do, so it probably exaggerates differences between layers. The slab's free faces can set its gap. The melt's height is fixed by an assumed volume for each oxide, which the added thickness mostly repeats.", "note": "This is one small glass. Its step scatters from glass to glass by 0.6 to 1.2 V, depending on the layer, so only the mean of many is a prediction. A state's shares are of its weight inside VASP's PAW spheres, and another division would give other shares.", "zero_of_the_shifts": "The blank only adds HfO₂ to HfO₂, which should shift nothing, yet its vacuum step lies 0.26 ± 0.05 V from that of the stack with no layer, for an unknown cause. So the zero of these shifts is unsure by about that much, and those from the blank were mostly more negative than the measured ones.", "threshold_shift_of_all_cells_V": {"mean": -0.361, "standard_error": 0.087, "cells": 128, "mean_from_the_stack_with_no_layer": -0.096}, "r2SCAN": {"vacuum_step_hafnia_less_silica_eV": -1.832, "slab_gap_eV": 3.701, "highest_filled_state_shares": {"O": 0.95, "Si": 0.0, "Hf": 0.0, "Gd": 0.05, "B": 0.0}, "lowest_empty_state_shares": {"O": 0.15, "Si": 0.0, "Hf": 0.85, "Gd": 0.0, "B": 0.0}, "threshold_shift_V": 0.414, "largest_force_left_eV_per_angstrom": 0.081, "dopants": {"B": {"effective_coordination_number": 3.48, "oxygen_bond_angstrom": 1.418, "share_of_its_oxygens_on_Si": 0.43, "share_of_its_oxygens_on_Hf": 0.29}, "Gd": {"effective_coordination_number": 5.15, "oxygen_bond_angstrom": 2.285, "share_of_its_oxygens_on_Si": 0.55, "share_of_its_oxygens_on_Hf": 0.32}}, "Si_O_Si_bridges": 40, "oxygens_on_one_Si": 16, "O_O_bonds": 0}, "structure_from_the_learned_potentials": {"cell_angstrom": [10.5, 10.5, 29.0], "elements": "O O O O O O Si O O O O O Si Si O O Si O O Si O O Si Si O O O Si O Si Si O O O O O Si O O O Si O O Si Si Si O Si Si Si Si Si O O Si Si O O O O O Si O O Si O O O O O O O Hf O Hf Hf O Hf Hf Hf O Hf O O O O O O O Hf Hf O Hf Hf O O O O Hf O O O Hf O O O O Hf O O O O O Hf O O O Hf Hf Hf O Hf O O O Hf Hf O O O O O O O O O O Hf Hf O O O Hf O Gd O O O O O Gd Gd Gd B O B O O Gd O O O Gd O", "tags": "11011101000011110100001111110101011001101010001011111001111110011000000121112121222212212121211121221121211211122111211112222122112212222121112211111111111111111111", "positions_angstrom": [[9.241, 4.405, 13.077], [3.199, 10.125, 13.325], [5.738, 10.232, 6.316], [5.997, 7.431, 13.143], [0.313, 4.23, 10.938], [4.138, 0.642, 10.968], [6.43, 6.566, 7.544], [1.7, 3.983, 20.262], [1.25, 0.537, 7.429], [0.655, 1.933, 5.308], [3.642, 8.702, 6.754], [6.142, 5.999, 9.066], [4.488, 4.363, 11.401], [5.2, 6.946, 10.0], [10.042, 1.359, 9.109], [4.347, 4.393, 13.012], [0.728, 7.141, 7.945], [2.226, 1.754, 9.491], [9.621, 7.134, 5.398], [8.644, 1.46, 8.283], [10.139, 5.967, 7.702], [3.02, 0.403, 5.636], [6.55, 5.033, 15.672], [8.086, 3.3, 13.526], [8.144, 8.733, 12.122], [7.542, 2.609, 12.14], [0.252, 8.836, 11.578], [1.752, 5.208, 19.178], [0.461, 9.756, 5.203], [6.532, 8.591, 12.132], [0.999, 1.764, 8.465], [4.768, 5.976, 11.201], [2.16, 6.698, 7.292], [1.008, 7.401, 9.516], [5.658, 3.532, 10.648], [4.944, 6.432, 6.829], [1.363, 0.512, 5.812], [7.661, 2.321, 9.328], [8.622, 2.098, 14.448], [7.773, 0.113, 8.057], [3.21, 0.443, 9.635], [8.379, 9.39, 5.886], [5.854, 10.018, 12.615], [7.14, 9.61, 6.943], [4.124, 10.233, 6.693], [3.674, 7.267, 7.464], [3.02, 4.154, 10.731], [10.28, 2.947, 6.293], [1.586, 8.393, 10.693], [9.597, 7.986, 12.337], [1.73, 4.021, 11.748], [7.254, 3.204, 10.623], [8.186, 4.544, 10.613], [0.056, 8.493, 7.349], [9.87, 8.713, 5.896], [4.429, 0.411, 12.565], [1.764, 5.221, 12.887], [2.647, 7.74, 11.687], [4.979, 4.99, 16.14], [6.875, 6.604, 15.267], [6.961, 4.069, 14.425], [9.252, 5.818, 6.346], [8.962, 2.128, 6.831], [5.952, 8.215, 10.659], [9.475, 4.947, 11.496], [9.746, 4.379, 5.702], [3.961, 7.389, 9.06], [6.796, 8.162, 7.607], [7.65, 5.815, 6.751], [4.055, 0.388, 8.187], [0.745, 3.134, 7.609], [2.246, 9.671, 9.899], [5.22, 6.524, 22.267], [8.626, 4.039, 19.395], [5.218, 0.335, 18.177], [8.809, 5.717, 18.088], [5.219, 2.64, 23.74], [6.937, 8.172, 19.661], [3.469, 3.936, 23.37], [1.778, 0.308, 18.596], [1.72, 2.641, 23.742], [6.971, 9.188, 23.368], [10.47, 0.158, 21.982], [6.969, 2.687, 21.786], [5.267, 0.455, 16.258], [5.222, 7.893, 23.738], [5.219, 10.333, 23.792], [1.69, 1.534, 20.16], [3.468, 2.686, 21.785], [3.227, 8.047, 16.182], [3.47, 9.187, 23.368], [6.965, 9.526, 18.058], [6.967, 3.937, 23.37], [10.415, 2.991, 19.634], [6.979, 1.602, 18.142], [0.33, 4.898, 18.452], [3.47, 0.159, 21.978], [8.815, 1.58, 20.061], [8.718, 6.523, 22.268], [10.473, 7.937, 21.782], [1.761, 6.666, 19.922], [8.772, 6.784, 20.123], [10.47, 9.184, 23.369], [0.022, 9.924, 18.294], [3.471, 5.409, 21.981], [3.165, 4.726, 18.509], [5.223, 1.595, 20.128], [1.719, 6.523, 22.266], [1.945, 1.088, 14.828], [8.818, 0.048, 16.247], [3.444, 1.649, 18.215], [8.72, 7.892, 23.739], [8.719, 10.334, 23.797], [7.022, 2.817, 19.694], [3.307, 9.563, 17.892], [6.956, 8.875, 14.843], [10.471, 2.684, 21.788], [8.592, 0.221, 18.27], [10.311, 8.323, 19.653], [3.567, 2.955, 19.7], [9.33, 5.87, 16.14], [5.221, 1.274, 22.267], [3.471, 7.936, 21.783], [1.719, 5.082, 23.793], [5.219, 5.083, 23.795], [5.216, 5.586, 18.13], [1.72, 1.273, 22.27], [8.721, 2.642, 23.743], [0.194, 1.924, 17.939], [3.847, 7.109, 17.899], [8.716, 5.083, 23.796], [6.968, 5.409, 21.98], [5.154, 6.764, 20.112], [6.973, 7.938, 21.782], [1.719, 7.891, 23.737], [6.972, 0.161, 21.98], [1.721, 10.332, 23.795], [3.552, 8.186, 19.633], [10.469, 3.937, 23.372], [5.164, 9.348, 19.761], [5.403, 4.021, 19.407], [1.074, 3.592, 15.316], [8.722, 1.274, 22.271], [10.467, 5.409, 21.982], [10.5, 1.794, 15.654], [8.633, 9.388, 19.932], [9.851, 7.711, 13.922], [6.929, 6.78, 18.211], [4.746, 7.843, 15.03], [9.543, 6.534, 11.595], [0.437, 5.55, 14.698], [3.576, 6.63, 13.215], [8.757, 8.072, 15.816], [2.4, 10.357, 14.447], [4.83, 1.622, 13.542], [6.143, 7.714, 14.602], [7.194, 4.614, 17.13], [9.689, 7.587, 17.899], [3.039, 2.998, 14.273], [1.887, 2.646, 12.542], [2.029, 9.324, 15.246], [2.304, 6.603, 15.238], [6.746, 0.525, 14.818], [1.778, 9.24, 19.931]]}, "structure_after_r2SCAN": {"cell_angstrom": [10.5, 10.5, 29.0], "elements": "O O O O O O Si O O O O O Si Si O O Si O O Si O O Si Si O O O Si O Si Si O O O O O Si O O O Si O O Si Si Si O Si Si Si Si Si O O Si Si O O O O O Si O O Si O O O O O O O Hf O Hf Hf O Hf Hf Hf O Hf O O O O O O O Hf Hf O Hf Hf O O O O Hf O O O Hf O O O O Hf O O O O O Hf O O O Hf Hf Hf O Hf O O O Hf Hf O O O O O O O O O O Hf Hf O O O Hf O Gd O O O O O Gd Gd Gd B O B O O Gd O O O Gd O", "tags": "11011101000011110100001111110101011001101010001011111001111110011000000121112121222212212121211121221121211211122111211112222122112212222121112211111111111111111111", "positions_angstrom": [[9.306, 4.276, 12.956], [3.368, 9.993, 13.281], [5.738, 10.232, 6.316], [6.031, 7.343, 13.0], [0.376, 4.114, 10.843], [4.183, 0.614, 10.928], [6.43, 6.566, 7.544], [1.801, 3.631, 20.029], [1.25, 0.537, 7.429], [0.655, 1.933, 5.308], [3.642, 8.702, 6.754], [6.142, 5.999, 9.066], [4.523, 4.33, 11.312], [5.2, 6.946, 9.976], [10.04, 1.364, 9.114], [4.4, 4.337, 12.92], [0.728, 7.141, 7.945], [2.23, 1.751, 9.49], [9.621, 7.134, 5.398], [8.644, 1.46, 8.283], [10.139, 5.967, 7.702], [3.02, 0.403, 5.636], [6.564, 4.818, 15.474], [8.171, 3.144, 13.373], [8.208, 8.631, 12.035], [7.607, 2.499, 11.987], [0.302, 8.788, 11.584], [1.838, 4.867, 18.949], [0.461, 9.756, 5.203], [6.598, 8.532, 12.04], [0.999, 1.764, 8.465], [4.771, 5.948, 11.146], [2.16, 6.698, 7.292], [1.011, 7.396, 9.509], [5.696, 3.522, 10.567], [4.944, 6.432, 6.829], [1.363, 0.512, 5.812], [7.63, 2.331, 9.229], [8.732, 1.941, 14.274], [7.773, 0.113, 8.057], [3.215, 0.442, 9.619], [8.379, 9.39, 5.886], [5.968, 9.973, 12.528], [7.14, 9.61, 6.943], [4.124, 10.233, 6.693], [3.674, 7.267, 7.464], [3.066, 4.103, 10.642], [10.28, 2.947, 6.293], [1.615, 8.39, 10.659], [9.652, 7.884, 12.275], [1.792, 3.938, 11.671], [7.278, 3.188, 10.532], [8.237, 4.504, 10.524], [0.056, 8.493, 7.349], [9.87, 8.713, 5.896], [4.533, 0.351, 12.499], [1.78, 5.186, 12.752], [2.716, 7.743, 11.604], [4.978, 4.728, 15.913], [6.884, 6.389, 15.085], [7.008, 3.86, 14.251], [9.252, 5.818, 6.346], [8.962, 2.128, 6.831], [5.982, 8.219, 10.577], [9.549, 4.858, 11.39], [9.746, 4.379, 5.702], [3.961, 7.389, 9.06], [6.796, 8.162, 7.607], [7.65, 5.815, 6.751], [4.055, 0.388, 8.187], [0.745, 3.134, 7.609], [2.237, 9.683, 9.876], [5.315, 6.17, 22.021], [8.696, 3.69, 19.145], [5.311, 0.012, 18.01], [8.859, 5.394, 17.908], [5.314, 2.286, 23.494], [7.038, 7.866, 19.448], [3.564, 3.582, 23.124], [1.855, -0.016, 18.374], [1.815, 2.286, 23.496], [7.066, 8.833, 23.122], [10.565, -0.197, 21.736], [7.064, 2.332, 21.54], [5.291, 0.166, 16.112], [5.317, 7.538, 23.492], [5.314, 9.978, 23.546], [1.767, 1.181, 19.937], [3.562, 2.331, 21.539], [3.315, 7.858, 16.087], [3.565, 8.832, 23.122], [7.076, 9.213, 17.849], [7.062, 3.582, 23.124], [10.499, 2.669, 19.418], [7.066, 1.288, 17.926], [0.393, 4.563, 18.268], [3.565, -0.196, 21.732], [8.895, 1.26, 19.842], [8.812, 6.168, 22.022], [10.568, 7.582, 21.535], [1.871, 6.312, 19.716], [8.848, 6.454, 19.905], [10.565, 8.83, 23.123], [0.095, 9.604, 18.088], [3.566, 5.054, 21.735], [3.252, 4.39, 18.27], [5.314, 1.259, 19.895], [1.814, 6.168, 22.02], [2.172, 0.998, 14.767], [8.883, -0.168, 16.085], [3.518, 1.328, 18.013], [8.815, 7.537, 23.493], [8.814, 9.979, 23.551], [7.096, 2.499, 19.465], [3.442, 9.263, 17.77], [6.992, 8.699, 14.719], [10.565, 2.33, 21.542], [8.689, -0.068, 18.087], [10.413, 8.006, 19.437], [3.651, 2.628, 19.469], [9.256, 5.563, 15.97], [5.316, 0.919, 22.021], [3.566, 7.581, 21.537], [1.814, 4.728, 23.547], [5.314, 4.728, 23.548], [5.292, 5.274, 17.941], [1.814, 0.918, 22.023], [8.816, 2.287, 23.496], [0.291, 1.606, 17.753], [3.942, 6.804, 17.72], [8.811, 4.728, 23.55], [7.063, 5.054, 21.734], [5.25, 6.415, 19.888], [7.068, 7.583, 21.536], [1.814, 7.536, 23.491], [7.067, -0.194, 21.734], [1.815, 9.977, 23.549], [3.652, 7.864, 19.438], [10.564, 3.582, 23.126], [5.28, 9.007, 19.572], [5.475, 3.685, 19.186], [1.155, 3.445, 15.255], [8.816, 0.919, 22.025], [10.562, 5.054, 21.736], [10.632, 1.581, 15.447], [8.728, 9.056, 19.711], [9.879, 7.577, 13.857], [7.023, 6.498, 17.998], [4.802, 7.66, 14.926], [9.63, 6.445, 11.514], [0.472, 5.382, 14.598], [3.592, 6.572, 13.124], [8.747, 7.847, 15.735], [2.591, 10.253, 14.408], [4.942, 1.551, 13.485], [6.18, 7.549, 14.456], [7.15, 4.346, 16.955], [9.87, 7.202, 17.72], [3.223, 2.959, 14.295], [1.998, 2.606, 12.525], [2.186, 9.242, 15.228], [2.32, 6.472, 15.173], [6.846, 0.378, 14.711], [1.862, 8.9, 19.692]]}, "run_times": ["melt and quench of 2 cells with the learned potential PET-MAD, 64 runs (164 atoms): 2,567 to 9,556 s each on 4 vCPUs (AMD EPYC, Intel Xeon).", "r²SCAN relaxation in VASP, 128 runs (164 atoms): 756 to 5,720 s each on 16 vCPUs (AMD EPYC, Intel Xeon).", "HSE06 single point in VASP, 4 runs (164 atoms): 1,456 to 2,248 s each on 16 vCPUs (AMD EPYC, Intel Xeon)."]}